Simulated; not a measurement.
{"formula": "PbZr3O8", "space_group": "I-42m", "property": "refractive index and optical absorption", "method": {"name": "r²SCAN by independent particles, moved to HSE06's gap, without excitons, local fields, phonons or spin–orbit coupling", "program": "dft", "known_error": "In our tests on 54 crystals with direct gaps over 1.2 eV, it missed the refractive index measured below the gap by 3% on average, while Abbe numbers were about a quarter too high, and absorption near the edge was often only half the measured."}, "notes": ["If p, d or f levels of Pb form a band edge, spin–orbit coupling mixes them, which can shrink the spread between polarisations.", "The onsets share the error of HSE06's gap. In our tests on 150 semiconductors to which it gave 1 to 4 eV, HSE06 missed the measured gap by 0.3 eV on average, and was up to about 1 eV too narrow in ionic ones.", "The remaining notes are on the crystal's structure and ground state.", "The gap in r²SCAN is typically 20 to 30% too narrow, by our tests."], "values": {"refractive_index_at_long_wavelengths": 2.24, "electronic_permittivity": 5.02, "refractive_index_at_589_nm": 2.32, "refractive_index_at_589_nm_by_polarisation": {"across c": 2.36, "along c": 2.23}, "birefringence_at_long_wavelengths": 0.122, "birefringence_at_589_nm": 0.133, "abbe_number": 22, "onset_of_direct_absorption_at_1_per_μm_eV": 3.69, "onset_above_band_gap_eV": 0.1, "onset_of_direct_absorption_at_10_per_μm_eV": 4.03, "direct_absorption_at_589_nm_per_μm": 0, "efficiency_of_an_ideal_solar_cell_0.5_μm_thick_by_direct_absorption_percent": 0.6}, "structure": {"cell": {"a": 5.143, "c": 10.653}, "sites": [["Pb", "2a", 0, 0, 0], ["Zr", "2b", 0, 0, 0.5], ["Zr", "4d", 0, 0.5, 0.25], ["O", "8i", 0.2284, 0.2284, 0.3429], ["O", "8i", 0.2474, 0.2474, 0.0982]], "relaxed_in": "r²SCAN", "starting_structure": "a guess, made by putting other elements into another crystal's structure, and relaxing or resizing it with learned potentials"}, "ground_state": {"method": "r²SCAN", "program": "dft", "energy_above_hull_meV_per_atom": 45, "magnetic_order": "none"}, "notes_on_the_results": {"notes": ["Every transition is moved up by 0.96 eV, which makes the least direct gap 3.67 eV, as in HSE06. The band gap in HSE06 is 3.59 eV, and without phonons nothing is absorbed between the two.", "The transition across r²SCAN's least direct gap, at Γ, is allowed: its Kane energy 2|p|²/m is 1.08 eV, as a mean over polarisations (0.00 across c and 3.2 along c). Another strong transition lies only 0.12 eV higher, and isn't counted.", "Some polarisation reaches 1 per μm at 3.67 eV, and at 3.79 eV all of them do, a spread of 0.11 eV. By axis, it is first reached at 3.79 eV across c and 3.67 eV along c.", "Up to 11 eV, the mean ε₂, smoothed, has peaks of 3.6 at 5.1 eV, 5.0 at 7.1 eV and 8.0 at 9.0 eV."]}, "run_times": {"this_property": ["HSE06 single point with band energies (12 atoms, 75 k-points, bands at 4 k-points): 22 s on 16 vCPUs (AMD EPYC).", "r²SCAN single point with independent-particle optics, 2 runs (12 atoms, 147 k-points): 14 s (1 k-point for the optics, 34 empty bands) and 78 s (48 empty bands) on 4 vCPUs (AMD EPYC).", "Together these used 12 vCPU-minutes."]}}